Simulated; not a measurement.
{"title": "On MgCl₂(10-14), one Mg atom takes 1 HCOO in exchange for the surface's halide", "sort": "ligand exchange", "process": "A model of a step in thermal atomic layer etching. Materials and reagents are varied systematically, so this pair needn't be a known or workable etch.", "surface": "MgCl₂(10-14). The reacting atom is one of the top Mg atoms, chosen for its low coordination. It starts with 5 Cl as neighbours, of which no Cl is terminal.", "notation": "Each energy is that of its equation's right side less the left, so it's negative where energy is released. What isn't in square brackets is a gas.", "series": [{"series": "On chlorides, heavier halides and chlorinated surfaces, a metal atom takes 1 HCOO in exchange for the surface's halide", "what_changes": "the surface", "here": "MgCl₂(10-14)"}, {"series": "On the (10-14) face of a dichloride of the CdCl₂ type, a metal atom takes 1 HCOO in exchange for the surface's halide", "what_changes": "the compound", "here": "MgCl₂"}, {"series": "On MgCl₂(10-14), one Mg atom takes 1 of an anionic ligand in exchange for the surface's halide", "what_changes": "the ligand", "here": "HCOO"}, {"series": "On MgCl₂(10-14), one Mg atom takes one HCOO after another", "what_changes": "their number", "here": 1}], "method": {"slab": "The slab was cut from the crystal, at r²SCAN+rVV10's lattice, as a stoichiometric and nonpolar one whose ending the learned potential PET-MAD chose. Both its sides were relaxed in r²SCAN+rVV10 before its lowest atoms were held. For this record DFT relaxed all but the 18 held atoms of the slab's 72 (Mg₂₄Cl₄₈), in a periodic cell of 13.03 by 13.03 Å at 113° (1.56 nm²) that is 27.5 Å high.", "dft": "Plane-wave PAW DFT in our DFT code, with a cutoff of 570 eV (around which the plane waves fade out), the Γ point alone, Gaussian smearing of 0.02 eV and a dipole correction. Each gas is one molecule in a box, at the same cutoff. Structures were converged on r²SCAN+rVV10's own forces, to 0.03 eV/Å unless a doubt says otherwise, by our optimiser, in which a learned potential only chooses the next point. Each energy is then a single point with a search for lower electronic states, magnetic ones included. The values in HSE06-D3(BJ), rev-vdW-DF2, RPBE and ωB97M-V are such single points on r²SCAN+rVV10's structures, and not those methods' own minima or saddles. RPBE has no dispersion term, so can put a state that dispersion binds, as it does a large adsorbed molecule, far too high. VASP 6.6.1 repeated r²SCAN+rVV10's single points, with its own PAW datasets and a cutoff of 600 eV.", "search": "Each changed surface was searched with the potential PET-MAD-S 1.6, learned from r²SCAN without spin, with D3(BJ) added, in 144 to 480 relaxations from random starts, short hot dynamics, ligands placed anew and hops of anions. Only forms in which every ligand is whole and bonded to the reacting atom, and no other metal atom has moved by over 1.6 Å, were counted. Those counts include a deeper search, from new starts and with more moves of anions, for the surface without its Mg atom and 2 Cl. The vacancy was also searched without the limit on moves, which gained 0.1 eV at most. Molecules' shapes and spins were searched with the learned potential OrbMol-v2. DFT relaxed the lowest one or few of each, and its own lowest is given. A lower form may exist.", "crystal": "The bulk crystal is MgCl₂ in the space group R-3m, relaxed in r²SCAN+rVV10, with a 7×7×7 mesh of k-points."}, "known_errors": ["This sort missed our check against the temperatures at which chlorosilanes and TiCl₄ begin to etch fluoride powders, which tests only an order. Over 17 cases, the energy of an atom's whole removal from one flat face in r²SCAN+rVV10 put 28 of 38 like pairs (74%) in the measured order, where the mark was 75% and chance gives 50%. Those cases rest on seven slabs, and no other ligand or sort of surface was tested.", "A search with twice the effort and another seed led DFT to a form of one of the changed surfaces over 0.1 eV lower in 11 of 46 repeated cases (by up to 1.33 eV). Those repeats were made without any deeper search. On halides, slabs with 1.5 to 2.1 times the atoms changed 12 cases' energies by 0.076 eV on average (2.1% of their mean size), and by at most 0.22. VASP, on the same structures and where it found the same total moments, changed 26 cases' energies by 0.035 eV on average (1.3% of their mean size), and by at most 0.18. A finer k-mesh changed 24 cases' energies by 0.007 eV on average (0.2% of their mean size), and by at most 0.08.", "With two or more ligands on the atom, one search alone can miss a far lower form. ", "Molecules and crystals passed our check of the changes between like cases, against measured or tabulated enthalpies, which include the vibrations that these energies lack. r²SCAN+rVV10's mean errors, with their shares of the enthalpies' mean size, were 0.17 eV (5%) for 19 sublimations of halides, 0.10 eV (9%) for 13 gaseous dimers and adducts, 0.31 eV (33%) for 9 gas reactions that each exchange two to four F for Cl (half of it from InF₃ alone) and 0.33 eV (35%) for 4 reactions that form gaseous acetylacetonates. In the first two groups its values mostly lie above the enthalpies. On r²SCAN+rVV10's structures the four shares were 4, 8, 50 and 52% in HSE06-D3(BJ); 11, 10, 39 and 46% in rev-vdW-DF2; 43, 42, 41 and 53% in RPBE; 4, 5, 35 and 24% in ωB97M-V.", "Energies are electronic ones, extrapolated to no smearing, with no zero-point, thermal or entropy terms and no spin–orbit coupling. They hold for this slab and coverage, and the slab's size wasn't varied for this case.", "These are differences between minima. No barrier was calculated, nor any decomposition of the ligands, and each gas is the one written molecule, though some would condense or form larger ones."], "values": [{"quantity": "energy to take up the last ligand from its acid", "definition": "[the starting surface] + HCOOH → [the surface with 1 HCOO on its Mg atom and 1 Cl fewer] + HCl", "eV": {"r²SCAN+rVV10": -0.17, "HSE06-D3(BJ)": -0.07, "rev-vdW-DF2": -0.13, "RPBE": 0.14, "ωB97M-V": -0.17, "r²SCAN+rVV10 in VASP": -0.2}, "agreement": "The 4 methods with dispersion agree on the sign, and span 0.10 eV, or 59% of r²SCAN+rVV10's value. RPBE, without dispersion, has the opposite sign to r²SCAN+rVV10."}, {"quantity": "energy for the atom to leave with its ligands", "definition": "[the surface with 1 HCOO on its Mg atom and 1 Cl fewer] → [the surface without its Mg atom and 2 Cl] + MgCl(HCOO)", "eV": {"r²SCAN+rVV10": 3.32, "HSE06-D3(BJ)": 3.36, "rev-vdW-DF2": 2.97, "RPBE": 1.71, "ωB97M-V": 3.35, "r²SCAN+rVV10 in VASP": 3.33}, "agreement": "The 4 methods with dispersion agree on the sign, and span 0.39 eV, or 12% of r²SCAN+rVV10's value. RPBE, without dispersion, has the same sign as r²SCAN+rVV10."}, {"quantity": "energy for the atom to leave as its plain halide", "definition": "[the starting surface] → [the surface without its Mg atom and 2 Cl] + MgCl₂", "eV": {"r²SCAN+rVV10": 3.39, "HSE06-D3(BJ)": 3.48, "rev-vdW-DF2": 3.07, "RPBE": 1.98, "ωB97M-V": 3.39, "r²SCAN+rVV10 in VASP": 3.4}, "agreement": "The 4 methods with dispersion agree on the sign, and span 0.41 eV, or 12% of r²SCAN+rVV10's value. RPBE, without dispersion, has the same sign as r²SCAN+rVV10."}, {"quantity": "energy of the whole removal from this site", "definition": "[the starting surface] + HCOOH → [the surface without its Mg atom and 2 Cl] + MgCl(HCOO) + HCl", "eV": {"r²SCAN+rVV10": 3.15, "HSE06-D3(BJ)": 3.29, "rev-vdW-DF2": 2.84, "RPBE": 1.85, "ωB97M-V": 3.18, "r²SCAN+rVV10 in VASP": 3.13}, "agreement": "The 4 methods with dispersion agree on the sign, and span 0.45 eV, or 14% of r²SCAN+rVV10's value. RPBE, without dispersion, has the same sign as r²SCAN+rVV10."}, {"quantity": "energy of the whole removal from the bulk crystal", "definition": "[one Mg atom's share of the bulk crystal] + HCOOH → MgCl(HCOO) + HCl", "eV": {"r²SCAN+rVV10": 2.47, "HSE06-D3(BJ)": 2.6, "rev-vdW-DF2": 2.19, "RPBE": 1.39, "ωB97M-V": 2.49}, "agreement": "The 4 methods with dispersion agree on the sign, and span 0.41 eV, or 17% of r²SCAN+rVV10's value. RPBE, without dispersion, has the same sign as r²SCAN+rVV10."}], "states": {"about": "All of these are r²SCAN+rVV10's, unless a key names another method. An atom's number is its place in the cell, and a bonded neighbour is any atom within about 1.3 times the sum of the covalent radii. A slab's gap and edges are those of the whole thin slab at its k-points, surface states and underside included, so they aren't the material's own. Where a molecule has no bound empty level, its LUMO is a state of its box. The dipole is the whole cell's, and is positive where its positive end is on top. Numbers differ from state to state. Positions are those of the reacting atom, its ligands and their bonded neighbours, or of the atoms around a vacancy, with the vacuum along +z.", "each": [{"state": "the starting surface", "formula": "Mg₂₄Cl₄₈", "bonded_neighbours_Å": {"Mg24": "Cl66 2.39, Cl61 2.39, Cl48 2.44, Cl58 2.56, Cl59 2.56"}, "bonds_that_tie_it_to_the_surface_Å": {"Mg24": [2.39, 2.39, 2.44, 2.56, 2.56]}, "bader_charges_e": {"Mg24": 1.74}, "gap_eV": {"r²SCAN+rVV10": 6.11, "HSE06-D3(BJ)": 6.69}, "band_edges_from_the_vacuum_eV": {"r²SCAN+rVV10": {"highest_filled": -7.84, "lowest_empty": -1.73}, "HSE06-D3(BJ)": {"highest_filled": -8.43, "lowest_empty": -1.74}}, "dipole_e_Å": 0.01, "positions_Å": "Mg24 9.83 1.74 13.87; Cl48 9.98 1.96 11.45; Cl58 9.31 4.24 13.98; Cl59 12.34 2.24 13.98; Cl61 10.53 -0.49 14.39; Cl66 7.51 1.51 14.39"}, {"state": "the surface with 1 HCOO on its Mg atom and 1 Cl fewer", "formula": "Mg₂₄CHO₂Cl₄₇", "other_starts_relaxed_by_dft_lie_higher_by_eV": [0.0, 0.0, 0.17], "bonded_neighbours_Å": {"Mg24": "O74 2.15, Cl60 2.37, Cl65 2.40, Cl48 2.40, Cl58 2.56"}, "bonds_that_tie_it_to_the_surface_Å": {"Mg24": [2.37, 2.4, 2.4, 2.56]}, "ligands'_bonds_to_metal_atoms_Å": ["HCOO: O72–Mg15 2.02, O74–Mg20 2.06, O74–Mg24 2.15"], "rise_from_its_starting_place_Å": -0.15, "bader_charges_e": {"Mg24": 1.74, "O72": -1.3, "O74": -1.42, "sum over the ligands": -0.91}, "gap_eV": {"r²SCAN+rVV10": 5.48, "HSE06-D3(BJ)": 6.57}, "band_edges_from_the_vacuum_eV": {"r²SCAN+rVV10": {"highest_filled": -7.79, "lowest_empty": -2.32}, "HSE06-D3(BJ)": {"highest_filled": -8.39, "lowest_empty": -1.82}}, "dipole_e_Å": 0.05, "positions_Å": "Mg15 13.04 -0.27 14.17; Mg20 12.39 2.43 11.56; Mg24 9.85 1.77 13.72; Cl48 9.93 1.98 11.32; Cl58 9.29 4.26 13.94; Cl60 10.64 -0.34 14.46; Cl65 7.53 1.49 14.27; O72 13.17 1.51 15.11; C73 12.60 2.49 14.63; O74 11.88 2.45 13.56; H75 12.68 3.46 15.14"}, {"state": "HCOOH", "formula": "CH₂O₂", "bonded_neighbours_Å": {"H1": "O2 0.97"}, "bader_charges_e": {"H1": 0.59, "O4": -1.21}}, {"state": "HCl", "formula": "HCl", "bonded_neighbours_Å": {"H1": "Cl2 1.28"}, "bader_charges_e": {"H1": 0.29, "Cl2": -0.29}}, {"state": "the surface without its Mg atom and 2 Cl", "formula": "Mg₂₃Cl₄₆", "bonded_neighbours_Å": {"Cl46": "Mg20 2.39, Mg17 2.39", "Cl63": "Mg23 2.30, Mg17 2.50", "Cl57": "Mg15 2.29, Mg20 2.50", "Mg17": "Cl46 2.39, Cl63 2.50, Cl49 2.51, Cl56 2.58, Cl44 2.59, Cl32 2.61", "Mg23": "Cl63 2.30, Cl62 2.34, Cl56 2.39, Cl54 2.40", "Mg15": "Cl57 2.29, Cl59 2.34, Cl47 2.39, Cl58 2.40", "Cl56": "Mg23 2.39, Mg14 2.50, Mg17 2.58", "Mg14": "Cl44 2.46, Cl31 2.47, Cl40 2.47, Cl56 2.50, Cl41 2.53, Cl54 2.54"}, "gap_eV": {"r²SCAN+rVV10": 5.61, "HSE06-D3(BJ)": 6.21}, "dipole_e_Å": 0.23, "positions_Å": "Mg14 6.40 6.47 11.41; Mg15 13.34 -0.01 13.90; Mg17 9.42 4.27 11.63; Mg23 6.79 4.21 13.86; Cl46 9.98 1.95 11.47; Cl56 6.86 4.01 11.48; Cl57 12.39 2.07 14.11; Cl63 9.07 4.16 14.10"}, {"state": "MgCl(HCOO)", "formula": "MgCHO₂Cl", "bonded_neighbours_Å": {"Mg1": "O3 2.00, O5 2.00, Cl2 2.18, C4 2.29"}, "bader_charges_e": {"Mg1": 1.73, "Cl2": -0.86, "O3": -1.32, "O5": -1.32}, "homo_lumo_gap_eV": {"r²SCAN+rVV10": 5.76, "HSE06-D3(BJ)": 6.81}, "positions_Å": "Mg1 8.32 9.00 8.20; Cl2 9.50 10.81 8.46; O3 7.77 7.54 6.95; C4 7.08 7.09 7.92; O5 7.07 7.68 9.04; H6 6.49 6.18 7.79"}, {"state": "MgCl₂", "formula": "MgCl₂", "bonded_neighbours_Å": {"Mg1": "Cl3 2.17, Cl2 2.17"}, "bader_charges_e": {"Mg1": 1.7, "Cl3": -0.85}}]}, "run_times": ["r²SCAN+rVV10 relaxation in our DFT code, with the learned potential PET-MAD choosing the steps, 7 runs (69 to 75 atoms): 32 to 104 s each on 16 vCPUs (AMD EPYC, Intel Xeon).", "r²SCAN+rVV10 single point in our DFT code, with a search for lower electronic states, 7 runs (69 to 75 atoms): 41 to 112 s each on 16 vCPUs (AMD EPYC, Intel Xeon).", "search for low forms with the learned potential PET-MAD and D3(BJ), 5 runs (69 to 75 atoms): 419 to 1,214 s each on 16 vCPUs (AMD EPYC, Intel Xeon).", "search for low forms with the learned potential PET-MAD and D3(BJ) (72 atoms): 711 s on 32 vCPUs (AMD EPYC).", "rev-vdW-DF2 single point in our DFT code, with a search for lower electronic states, 4 runs (69 to 75 atoms): 30 to 65 s each on 16 vCPUs (AMD EPYC).", "RPBE single point in our DFT code, with a search for lower electronic states, 4 runs (69 to 75 atoms): 20 to 39 s each on 16 vCPUs (AMD EPYC, Intel Xeon).", "HSE06-D3(BJ) single point in our DFT code, with a search for lower electronic states, 3 runs (69 to 72 atoms): 12 to 16 s each on one H200.", "ωB97M-V single point in our DFT code, with a search for lower electronic states, 3 runs (69 to 72 atoms): 26 to 29 s each on one H200.", "HSE06-D3(BJ) single point in our DFT code, with a search for lower electronic states (75 atoms): 158 s on 16 vCPUs (AMD EPYC).", "ωB97M-V single point in our DFT code, with a search for lower electronic states (75 atoms): 684 s on 16 vCPUs (AMD EPYC).", "search for a molecule's low forms with the learned potential OrbMol-v2, 4 runs (2 to 6 atoms): 8 to 12 s each on 8 vCPUs (AMD EPYC, Intel Xeon).", "r²SCAN+rVV10 relaxation of a molecule in our DFT code, with the learned potential OrbMol-v2 choosing the steps, 4 runs (2 to 6 atoms): 13 to 22 s each on 16 vCPUs (AMD EPYC).", "r²SCAN+rVV10 single point of a molecule in our DFT code, with a search for lower electronic states, 4 runs (2 to 6 atoms): 36 to 42 s each on 8 vCPUs (AMD EPYC).", "rev-vdW-DF2 single point of a molecule in our DFT code, with a search for lower electronic states, 4 runs (2 to 6 atoms): 21 to 31 s each on 8 vCPUs (AMD EPYC).", "RPBE single point of a molecule in our DFT code, with a search for lower electronic states, 4 runs (2 to 6 atoms): 9 to 16 s each on 8 vCPUs (AMD EPYC).", "HSE06-D3(BJ) single point of a molecule in our DFT code, with a search for lower electronic states, 4 runs (2 to 6 atoms): 17 to 54 s each on 8 vCPUs (AMD EPYC, Intel Xeon).", "ωB97M-V single point of a molecule in our DFT code, with a search for lower electronic states, 3 runs (2 to 5 atoms): 52 to 72 s each on 8 vCPUs (AMD EPYC).", "a run of our DFT code that needed more memory (6 atoms): 61 s on 8 vCPUs (Intel Xeon).", "ωB97M-V single point of a molecule in our DFT code, with a search for lower electronic states (6 atoms): 256 s on 16 vCPUs (Intel Xeon).", "r²SCAN+rVV10 single point of the bulk crystal in our DFT code, with a search for lower electronic states (3 atoms): 4 s on 16 vCPUs (AMD EPYC).", "rev-vdW-DF2 single point of the bulk crystal in our DFT code, with a search for lower electronic states (3 atoms): 4 s on 16 vCPUs (AMD EPYC).", "RPBE single point of the bulk crystal in our DFT code, with a search for lower electronic states (3 atoms): 4 s on 16 vCPUs (AMD EPYC).", "HSE06-D3(BJ) single point of the bulk crystal in our DFT code, with a search for lower electronic states (3 atoms): 69 s on 16 vCPUs (AMD EPYC).", "ωB97M-V single point of the bulk crystal in our DFT code, with a search for lower electronic states (3 atoms): 16 s on one H200."]}